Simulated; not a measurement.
{"formula": "Rb2PbHgCl6", "space_group": "R-3", "property": "effective masses", "method": {"name": "r²SCAN+rVV10 without spin–orbit coupling or phonons, as the bare bands' conductivity masses, averaged over each edge's carriers at 300 K", "program": "The DFT code and BoltzTraP2 26.3.1", "known_error": "In our tests against HSE06 with spin–orbit coupling, r²SCAN's mean masses were 8% off for the electrons of 12 semiconductors and 13% off for the holes of nine, which were mostly too light."}, "notes": ["A carrier's mass is the harmonic mean over directions.", "The distance to the next band is the least at one k-point, among the states within 0.1 eV of the edge.", "Spin–orbit coupling on its heavy atoms can change the masses markedly.", "Coordinates of k are in the reciprocal axes of the conventional cell.", "The remaining notes are on the crystal's structure and ground state.", "With spin–orbit coupling a gap in r²SCAN+rVV10 is usually too narrow, so it needn't be nearer the real one than the gap without."], "caution": "The crystal's structure or ground state is in some doubt; see the notes after the results.", "values": {"electron_mass_mₑ": 0.41, "electron_masses_by_direction_mₑ": {"in the ab plane": 0.38, "along c": 0.48}, "electron_density_of_states_mass_mₑ": 0.85, "effective_density_of_conduction_states_at_300_K_per_cm3": 2e+19, "conduction_bottom_at": "zone-boundary point k = (0.5, 0, 0.5)", "distance_to_the_next_conduction_band_eV": 2.57, "hole_mass_mₑ": 0.66, "hole_masses_by_direction_mₑ": {"in the ab plane": 0.64, "along c": 0.73}, "hole_density_of_states_mass_mₑ": 1.8, "effective_density_of_valence_states_at_300_K_per_cm3": 6.3e+19, "valence_top_at": "zone-boundary point k = (0, 0.5, 1)", "distance_to_the_next_valence_band_eV": 0.92}, "structure": {"cell": {"a": 7.726, "c": 17.844}, "sites": [["Rb", "6c", 0, 0, 0.2579], ["Pb", "3a", 0, 0, 0], ["Hg", "3b", 0, 0, 0.5], ["Cl", "18f", 0.015, 0.4304, 0.2493]], "relaxed_in": "r²SCAN+rVV10", "starting_structure": "a calculated one from the Alexandria database"}, "ground_state": {"method": "r²SCAN+rVV10", "program": "dft", "energy_above_hull_meV_per_atom": 40, "magnetic_order": "none"}, "notes_on_the_results": {"notes": ["The remaining notes are on the crystal's structure and ground state.", "Spin–orbit coupling narrows the gap in r²SCAN+rVV10 little, if at all. In our tests on such compounds of Pb, Bi or Po, that gap was typically 20 to 30% narrower than HSE06's, which may itself be too wide."]}, "run_times": {"this_property": ["r²SCAN+rVV10 single point with band energies (10 atoms, 3×3×3 k-mesh, bands at 30 k-points): 7 s on 4 vCPUs (Intel Xeon).", "r²SCAN+rVV10 single point with band energies, 5 runs (10 atoms, 3×3×3 k-mesh): from 9 s (bands at 266 k-points) to 20 s (bands at 320 k-points) on 16 vCPUs (Intel Xeon), summing to 70 s.", "BoltzTraP2, band interpolation and Boltzmann transport (10 atoms, 2 bands, 734 irreducible k-points): 19 s on 4 vCPUs (Intel Xeon).", "Together these used 20 vCPU-minutes."]}}